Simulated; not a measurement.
{"title": "A matched pair for the selective deposition of Mo: Mo(NtBu)₂(NMe₂)₂, with no inhibitor, on W(110) and on Si₃N₄", "precursor": "Mo(NtBu)₂(NMe₂)₂ [bis(tert-butylimido)bis(dimethylamido)molybdenum]", "co-reactant": "H₂ [hydrogen]", "series": ["Selective deposition: each precursor, with no inhibitor, on two surfaces. The first is bare W(110), and the second is amorphous Si₃N₄ with 4.3 NH₂ and 4.3 NH per nm²"], "method": "Plane-wave PAW DFT, on periodic slabs. Learned potentials quenched any glass and proposed the poses and paths, and r²SCAN+rVV10 refined the lowest, so it gives the structures, bond lengths and charges. The other functionals' energies are single points on those structures, with hybrids only where the slab has a gap. A lower pose or path may exist, and only a few sorts of first reaction were searched.", "known_errors": "Such calculations failed our test of whether they predict a measured selectivity. A kinetic rule, which we fixed beforehand, turned their energies into a call of growth on one surface, on the other, or with no selectivity. It was right for 22 of 50 published cases (44%), where always saying “no selectivity” is right for 25. Of the 25 selective cases it got 6 and had 3 backwards, and it called 9 of the other 25 selective. Where all the functionals agreed it was right for 19 of 38. On 24 further cases it got 11, as does that same guess. This tests the slabs, the energies and that rule together, and says nothing of any one energy's accuracy. The simpler comparisons of rates that are given here weren't tested themselves, and neither they nor the methods' agreement should be read as a forecast of whether or where a film grows. Each surface is one small, ideal patch, which is taken to stay as it is. A rate is that of the most reactive site that was found, however scarce, so a face with few such sites can seem as reactive as one with many. Steps, grain boundaries, dirt, later reactions, the precursor's decomposition in the gas and the growth of nuclei are left out, so a ratio of first steps' rates isn't a film's selectivity. This method's transition states missed our check against measurements: r²SCAN+rVV10 put 18 of 19, mostly of small molecules on silicon and metals, lower against the gas than experiments do, and was off by 0.38 eV on average (76% of their mean size, or 3.7 decades in a rate at 250 °C), and rev-vdW-DF2 by 0.30 eV (59%). A second check judged r²SCAN+rVV10's mean errors by pass marks that we fixed beforehand. Its measurements are mostly of small molecules, and its desorptions mostly of weakly bound ones, near 200 K. The 55 free-energy barriers to desorption from metals were 22% off, mostly too high, which passes, but is no better than guessing one value for all (rev-vdW-DF2 was 30% off, mostly too low, and misses). Without Au and Ag r²SCAN+rVV10's error is 32%, which would miss. The 31 on bare oxides and graphite were 18% off, which passes (rev-vdW-DF2 was 29% off, and misses). The 20 prefactors of desorption were 1.5 decades off, mostly too high, which only just passes, but is no better than guessing one value for all. The 16 free-energy barriers to a first reaction on metals were 26% off, mostly too low, which misses (rev-vdW-DF2 was 26% off, mostly too low, and misses). The 14 free-energy barriers to a layer's decomposition on metals were 51% off, mostly too high, which misses, and is no better than guessing one value for all (rev-vdW-DF2 was 50% off, and misses). The worst was four times too high, in a perfect layer that left its fragments no free site, and 3 more layers gave no value. The 10 chances that a precursor reacts at a collision were 4.2 decades off, too high in 8, which misses, and is no better than guessing one value for all (rev-vdW-DF2 was 4.0 decades off, too high in 8, and misses). About half of those references are our estimates from the dose that saturates a face, whereas the calculation is for its best site. The 12 chances that H₂ or CH₄ reacts at a collision with a metal were 1.6 decades off, too high in 12, which passes (rev-vdW-DF2 was 1.0 decades off, too high in 10, and passes). The 43 full layers' densities were 27% off, which misses. On metals the outcome was right for 42 of 43 molecules that react on heating, and 18 of 27 that leave whole, which misses. Another 5 of its slowest cases hadn't ended. No rate was checked for a precursor of Mo, Ru or Hf, on a native oxide, or for any precursor on a layer. The Si₃N₄ slab isn't in its lowest form. The values here count from the slab as it was prepared, unless they say otherwise.", "definitions": "Energies are electronic ones, in eV, with no zero-point term. A binding energy, a top and a reaction energy count from the surface and the molecule apart, and are negative where they lie lower. A reaction's top is its highest saddle, or what stands in for one, and its products may lie higher still. Its barrier is that top above the whole molecule's bound state, as it's given. No barrier was searched between that state and the gas or a path's start, so the desorption barrier is taken as the binding's size. A reaction's values are those of the site where its path was followed, and its product may lie lower at another. A table of the fastest reaction's rates takes each method's own fastest at each temperature. A star marks what is bound to the surface, and ·H a molecule or ligand that has taken up a hydrogen.", "rates": {"about": "Rates are by transition-state theory, from each named method's energies on r²SCAN+rVV10's structures, with a value for each temperature. The spread is the range of the methods' logarithms. rev-vdW-DF2 and optB88-vdW are close kin, so their agreement shows little. Gases are ideal, with their translation, rigid rotation, symmetry number and spin. Calculated vibrations are r²SCAN+rVV10's harmonic ones, of the whole molecule and of the surface's light atoms that it engages. A small imaginary one counts as real, and any under 50 cm⁻¹ is raised to that. Estimated vibrations come from a rule of ours, which turns a gas's rigid motions into soft vibrations and is fitted to calculated ones, so their prefactors are only typical ones. On 919 calculated states, most of them outside that fit, it misses the free energy's thermal part by 12% on average (about 13-fold in a rate at 280 °C), and by far more with bulky ligands, so it's shifted to match a like calculated state where there is one. Where H₂ meets a precursor's fragment, the estimate for a top or an added product is instead the median of the like calculated ones, which misses those by 7% on average. Every site is taken to cover 0.2 nm², to match the calculated one, to ignore its neighbours and to trap each molecule that strikes it while it's empty. Desorption follows from that by detailed balance. “At once” marks a constant over kT/h, about 10¹³ s⁻¹, where this theory fails and no spread is given. A reaction's rate is how fast an unreacted site is converted for good, if that were its only reaction. A product can fall back until its by-product leaves, or until a further step uses it up, which is assumed to take a second. Only the time that a site spends unreacted is counted, so a rate can exceed that step's. An H atom that splits off an arriving molecule on a metal is assumed not to return. The rate includes the wait for a molecule, so it can't exceed the collisions, and methods that all reach that limit may still differ on the barrier. Tunnelling, other conformers and a weakly bound molecule's free gliding are left out, so the spread isn't the whole error. These are single steps on an ideal face, and not rates of growth.", "celsius": [150, 250, 350], "pressures_Pa": {"precursor": 10, "co-reactant": 100}}, "surfaces": {"W(110)": {"is": "bare W(110)", "work_function_eV": {"r²SCAN+rVV10": 4.99}}, "Si₃N₄": {"is": "amorphous Si₃N₄ with 4.3 NH₂ and 4.3 NH per nm²", "note": "This is one patch of 1.2 nm² of one glass, whose sites differ from each other and from other patches'. Its top has tetrahedra that share an edge, which may be unusually reactive.", "slab's_band_edges_from_the_vacuum_eV": {"r²SCAN+rVV10": {"highest_filled": -4.53, "lowest_empty": -0.76}, "HSE06-D3(BJ)": {"highest_filled": -5.15, "lowest_empty": -0.75}}}}, "precursor_on_the_clean_surfaces": {"W(110)": {"cell": "1.48 nm², 84 atoms before the gas, 3×3 k-points and 510 eV", "whole_molecule": {"held_by": "4 bonds between its N and the face's W and 4 bonds between its Mo and the face's W", "shortest_distances_Å": {"its N to the face's W": 1.96, "its Mo to the face's W": 2.66}, "its_most_stretched_bond": "Mo–N, by 19%", "bader_charge_of_the_bound_molecule_e": -1.73, "binding_energy_eV": {"r²SCAN+rVV10": -5.56, "rev-vdW-DF2": -4.83, "optB88-vdW": -4.79, "spread": "0.77 eV (14%)"}, "vibrations": "calculated", "desorption": {"log10_prefactor_per_second_at_250_C": 24.5, "log10_rate_constant_per_second": {"r²SCAN+rVV10": [-42.0, -29.3, -20.7], "rev-vdW-DF2": [-33.3, -22.2, -14.7], "optB88-vdW": [-32.8, -21.8, -14.4], "spread": [9.2, 7.5, 6.3]}}}, "fastest_reaction_by_r²SCAN+rVV10_at_250_C": {"equation": "Mo(NtBu)₂(NMe₂)₂ → C₁₂H₂₉MoN₄* + H*, by C–H scission", "doubts": ["Some of these results are doubtful; see the notes after them."], "sort": "scission of one of its C–H bonds", "lengths_at_its_top_Å": {"C–H, parting": 1.54}, "bader_charge_of_the_gas's_atoms_at_its_end_e": -2.61, "barrier_eV": {"r²SCAN+rVV10": 0.4, "rev-vdW-DF2": 0.39, "optB88-vdW": 0.47, "spread": "0.08 eV (20%)"}, "reaction_energy_eV": {"r²SCAN+rVV10": -6.6, "rev-vdW-DF2": -5.7, "optB88-vdW": -5.53, "spread": "1.07 eV (16%)"}, "vibrations": "calculated and estimated", "log10_prefactor_per_second_at_250_C": 13.1, "notes_on_the_results": {"doubts": ["Its reaction energy is that of a lower form of the product, to which no way was calculated."]}}, "log10_rate_of_the_fastest_reaction_per_site_per_second": {"r²SCAN+rVV10": [4.2, 4.1, 4.1], "rev-vdW-DF2": [4.2, 4.1, 4.1], "optB88-vdW": [4.2, 4.1, 4.1], "spread": [0.0, 0.0, 0.0]}, "other_reactions": [{"equation": "Mo(NtBu)₂(NMe₂)₂ → Mo(NtBu)₂(NMe₂)* + NMe₂*", "doubts": ["Some of these results are doubtful; see the notes after them."], "r²SCAN+rVV10": {"reaction_energy_eV": -6.08}, "notes_on_the_results": {"doubts": ["One of its bonds parts where no saddle was located, so its saddle is that of another stage.", "Its saddle is very loose, or another motion's."]}}, {"equation": "Mo(NtBu)₂(NMe₂)₂ → Mo(NtBu)(NMe₂)₂* + NtBu*", "doubts": ["Some of these results are doubtful; see the notes after them."], "r²SCAN+rVV10": {"reaction_energy_eV": -6.84}, "notes_on_the_results": {"doubts": ["One of its bonds parts where no saddle was located, so its saddle is that of another stage."]}}]}, "Si₃N₄": {"cell": "2.33 nm², 210 atoms before the gas, 1×1 k-points and 510 eV", "whole_molecule": {"held_by": "no bond or hydrogen bond, going by distances", "shortest_distances_Å": {"its Mo to the face's H": 3.03}, "bader_charge_of_the_bound_molecule_e": -0.01, "binding_energy_eV": {"r²SCAN+rVV10": -1.11, "rev-vdW-DF2": -0.93, "optB88-vdW": -1.3, "HSE06-D3(BJ)": -1.22, "ωB97M-V": -1.21, "spread": "0.37 eV (33%)"}, "vibrations": "calculated", "desorption": {"log10_prefactor_per_second_at_250_C": 19.0, "log10_rate_constant_per_second": {"r²SCAN+rVV10": [7.0, 9.3, 10.9], "rev-vdW-DF2": [9.2, 11.1, 12.3], "optB88-vdW": [4.8, 7.5, 9.3], "HSE06-D3(BJ)": [5.7, 8.3, 10.0], "ωB97M-V": [5.8, 8.4, 10.0], "spread": [4.4, 3.6, 3.0]}}}, "fastest_reaction_by_r²SCAN+rVV10_at_250_C": {"equation": "N–H* + Mo(NtBu)₂(NMe₂)₂ → N–Mo(NtBu)₂(NMe₂)* + HNMe₂", "sort": "exchange of its NMe₂ with the face's N–H", "lengths_at_its_top_Å": {"N–H, parting": 1.27, "H–N, forming": 1.35, "Mo–N, forming": 2.37}, "barrier_eV": {"r²SCAN+rVV10": 0.69, "rev-vdW-DF2": 0.7, "optB88-vdW": 0.73, "HSE06-D3(BJ)": 0.72, "ωB97M-V": 0.79, "spread": "0.10 eV (14%)"}, "reaction_energy_with_the_by_product_in_the_gas_eV": {"r²SCAN+rVV10": -0.75, "rev-vdW-DF2": -0.62, "optB88-vdW": -0.9, "HSE06-D3(BJ)": -1.0, "ωB97M-V": -0.89, "spread": "0.38 eV (51%)"}, "desorption_barrier_of_the_by_product_eV": "The products lie under 0.1 eV higher apart than where the path ended, which may be a strained state.", "vibrations": "calculated", "log10_prefactor_per_second_at_250_C": 10.0}, "log10_rate_of_the_fastest_reaction_per_site_per_second": {"r²SCAN+rVV10": [-0.4, -1.3, -1.9], "rev-vdW-DF2": [-2.8, -3.2, -3.5], "optB88-vdW": [1.2, 0.1, -0.8], "HSE06-D3(BJ)": [0.5, -0.6, -1.3], "ωB97M-V": [-0.4, -1.3, -1.9], "spread": [4.0, 3.3, 2.7]}, "other_reactions": [{"equation": "Mo(NtBu)₂(NMe₂)₂ → MoC₁₂H₃₀N₄*, with new covalent bonds, with further changes of bonds", "doubts": ["Some of these results are doubtful; see the notes after them."], "r²SCAN+rVV10": {"reaction_energy_eV": -1.83}, "notes_on_the_results": {"doubts": ["Bonds other than its own changed too, and the energies include that.", "Its reaction energy is that of a lower form of the product, to which no way was calculated."]}}, {"equation": "N–H* + Mo(NtBu)₂(NMe₂)₂ → N–Mo(NtBu)(NHtBu)(NMe₂)₂*", "r²SCAN+rVV10": {"reaction_energy_eV": -0.72}, "notes_on_the_results": {"doubts": ["At 250 °C its product mostly falls back.", "A path with a saddle 0.32 eV lower was passed over, for its poorer product or its other stages."]}}]}}, "co_reactant_on_the_clean_surface": {"W(110)": {"cell": "1.13 nm², 64 atoms before the gas, 3×3 k-points and 510 eV", "doubts": ["Some of these results are doubtful; see the notes after them."], "whole_molecule": {"held_by": "2 bonds between its H and the face's W", "shortest_distances_Å": {"its H to the face's W": 1.87}, "its_most_stretched_bond": "H–H, by 21%", "bader_charge_of_the_bound_molecule_e": -0.18, "binding_energy_eV": {"r²SCAN+rVV10": -0.57, "rev-vdW-DF2": -0.42, "optB88-vdW": -0.35, "spread": "0.22 eV (39%)"}, "vibrations": "calculated", "desorption": {"log10_prefactor_per_second_at_250_C": 14.7, "log10_rate_constant_per_second": {"r²SCAN+rVV10": [8.5, 9.7, 10.5], "rev-vdW-DF2": [10.3, 11.1, 11.7], "optB88-vdW": [11.1, 11.8, 12.3], "spread": [2.6, 2.1, 1.8]}}}, "fastest_reaction_by_r²SCAN+rVV10_at_250_C": {"equation": "H₂ → H* + H*", "sort": "scission of its H–H bond", "lengths_at_its_top_Å": {"H–H, parting": 1.04}, "bader_charge_of_the_gas's_atoms_at_its_end_e": -0.98, "barrier_eV": {"r²SCAN+rVV10": 0.03, "rev-vdW-DF2": 0.04, "optB88-vdW": 0.05, "spread": "0.02 eV"}, "top_eV": {"r²SCAN+rVV10": -0.55, "rev-vdW-DF2": -0.38, "optB88-vdW": -0.3, "spread": "0.25 eV (45%)"}, "reaction_energy_eV": {"r²SCAN+rVV10": -1.77, "rev-vdW-DF2": -1.44, "optB88-vdW": -1.34, "spread": "0.43 eV (24%)"}, "vibrations": "calculated"}, "log10_rate_of_the_fastest_reaction_per_site_per_second": {"r²SCAN+rVV10": [6.3, 6.2, 6.2], "rev-vdW-DF2": [6.3, 6.2, 6.1], "optB88-vdW": [6.2, 6.2, 6.1], "spread": [0.1, 0.0, 0.1]}, "notes_on_the_results": {"doubts": ["The bound molecule has a bond far longer than in the gas (H–H, by 21%), so it's only loosely called whole."]}}}, "co_reactant_on_what_the_precursor_leaves_at_250_C": {"Si₃N₄": {"the_fragment": "It's the product of N–H* + Mo(NtBu)₂(NMe₂)₂ → N–Mo(NtBu)₂(NMe₂)* + HNMe₂. The fragment is taken as given. By r²SCAN+rVV10 at 250 °C and 10 Pa it forms at 10^-1.3 s⁻¹ for each site. An atom that is called the face's may be the fragment's.", "cell": "2.33 nm², 247 atoms before the gas, 1×1 k-points and 510 eV", "whole_molecule": {"held_by": "no bond or hydrogen bond, going by distances", "shortest_distances_Å": {"its H to the face's Mo": 3.37}, "bader_charge_of_the_bound_molecule_e": -0.01, "binding_energy_eV": {"r²SCAN+rVV10": -0.09, "rev-vdW-DF2": -0.1, "optB88-vdW": -0.12, "HSE06-D3(BJ)": -0.11, "ωB97M-V": -0.12, "spread": "0.03 eV"}, "vibrations": "calculated", "desorption": {"log10_prefactor_per_second_at_250_C": 12.9, "log10_rate_constant_per_second": {"r²SCAN+rVV10": [12.9, 12.9, 12.9], "rev-vdW-DF2": [12.9, 12.9, 12.9], "optB88-vdW": [12.6, 12.7, 12.7], "HSE06-D3(BJ)": [12.7, 12.8, 12.8], "ωB97M-V": [12.6, 12.7, 12.7], "spread": [0.3, 0.2, 0.2]}}}, "fastest_reaction_by_r²SCAN+rVV10_at_250_C": {"equation": "Mo(NtBu)₂(NMe₂)* + H₂ → MoH(NtBu)₂* + HNMe₂", "sort": "transfer of its hydrogen to the fragment's NMe₂", "lengths_at_its_top_Å": {"H–H, parting": 0.95, "H–N, forming": 1.41, "Mo–H, forming": 2.0}, "barrier_eV": {"r²SCAN+rVV10": 1.33, "rev-vdW-DF2": 1.42, "optB88-vdW": 1.47, "HSE06-D3(BJ)": 1.38, "ωB97M-V": 1.5, "spread": "0.17 eV (13%)"}, "top_eV": {"r²SCAN+rVV10": 1.24, "rev-vdW-DF2": 1.32, "optB88-vdW": 1.35, "HSE06-D3(BJ)": 1.27, "ωB97M-V": 1.38, "spread": "0.14 eV (11%)"}, "reaction_energy_with_the_by_product_in_the_gas_eV": {"r²SCAN+rVV10": 0.75, "rev-vdW-DF2": 0.77, "optB88-vdW": 0.89, "HSE06-D3(BJ)": 0.65, "ωB97M-V": 0.57, "spread": "0.32 eV (43%)"}, "desorption_barrier_of_the_by_product_eV": {"r²SCAN+rVV10": 0.61, "rev-vdW-DF2": 0.44, "optB88-vdW": 0.55, "HSE06-D3(BJ)": 0.56, "ωB97M-V": 0.62, "spread": "0.18 eV (30%)"}, "vibrations": "calculated", "log10_prefactor_per_second_at_250_C": 10.1}, "log10_rate_of_the_fastest_reaction_per_site_per_second": {"r²SCAN+rVV10": [-12.1, -9.2, -7.2], "rev-vdW-DF2": [-13.1, -10.0, -7.8], "optB88-vdW": [-13.4, -10.3, -8.1], "HSE06-D3(BJ)": [-12.4, -9.4, -7.4], "ωB97M-V": [-13.5, -10.5, -8.3], "spread": [1.4, 1.3, 1.1]}, "other_reactions": [{"equation": "Mo(NtBu)₂(NMe₂)* + H₂ → MoH(NtBu)(NHtBu)(NMe₂)*", "r²SCAN+rVV10": {"top_eV": 1.13, "reaction_energy_eV": 0.21}, "notes_on_the_results": {"doubts": ["At 250 °C its product mostly falls back."]}}]}}, "comparison": {"about": "These are calculated steps on ideal slabs, and no forecast of whether or where a film grows, even where the methods agree. A rule that we built on such steps called 22 of 50 published cases of selective deposition rightly (44%), where always saying “no selectivity” gets 25. What follows comes from the same states as the rates above. The precursor's uptake is how often an empty site gains it for at least a second. Where the bound molecule stays that long, every collision is assumed to count, less any that a calculated saddle before that state turns back. Otherwise it's the collisions times the chance of its likeliest reaction that leaves its central atom there. It has a range where a product can fall back or carry that atom off, or where the whole molecule, if it ignored its neighbours, would fill most sites but leaves within a second, as the further step that uses that state up takes a second or no time. Where r²SCAN+rVV10 has a by-product leave within that second, its calculated exit is the further step, and gives no range.", "log10_of_the_precursor's_uptake_on_W(110)_over_that_on_Si₃N₄": {"r²SCAN+rVV10": [4.6, 5.5, 6.0], "rev-vdW-DF2": [6.9, 7.3, 7.6], "optB88-vdW": [2.8, 4.0, 4.8], "spread": [4.1, 3.3, 2.8]}, "at_250_C": "By r²SCAN+rVV10, on W(110) the precursor binds by 5.6 eV and stays, and is assumed to be taken up at every collision, which is an upper limit, as any barrier on its way in is left out. On Si₃N₄ the precursor is taken up by reacting (N–H* + Mo(NtBu)₂(NMe₂)₂ → N–Mo(NtBu)₂(NMe₂)* + HNMe₂), at about 10^-1 s⁻¹. Its calculated uptake is at least tenfold faster on W(110) by all 3 methods. It's over 1 s⁻¹ on both by optB88-vdW."}, "run_times": {"about": "Measured hours of all the calculations that this pair draws on, most of which other records share. A card is a GPU.", "programs": ["dft", "dft", "PET-MAD-S 1.6.0", "dft-python", "simple-dftd3 1.7"], "r²SCAN+rVV10": {"core_hours": 1808.25}, "rev-vdW-DF2": {"core_hours": 85.21}, "optB88-vdW": {"core_hours": 92.8}, "HSE06-D3(BJ)": {"core_hours": 14.76, "card_hours": 0.1}, "ωB97M-V": {"core_hours": 51.36, "card_hours": 0.38}, "searches, and other runs": {"core_hours": 373.9, "card_hours": 0.17}}}